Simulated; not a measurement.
{"formula": "Ba3InS4Cl", "space_group": "I4/mcm", "property": "an insulator's band gap by Slater's half-occupation idea, a semilocal stand-in for GW", "method": {"name": "the DFT-1/2 method, starting from the crystal as relaxed in r²SCAN+rVV10", "program": "VASP 6.6.1; Quantum ESPRESSO 7.5 for the free atoms' tabulated potentials", "run_in": "PBEsol-1/2", "in_general": "Ferreira, Marques and Teles's method (2008) adds to PBEsol the change in an atom's potential on losing half an electron, cut off to give the widest gap. It is self-consistent, without spin–orbit coupling. Against Tran and Blaha's measured gaps (2017), ours average 0.3 eV too wide for 32 semiconductors (at worst 1.0), and too narrow for five wide-gap oxides (0.5), seven wide-gap halides (1.0), and copper(I) oxide and halides (0.9). Quantum ESPRESSO's atomic code gives that change in the potential, and VASP the levels. Our own scripts trim the change, add it to the PAW data, choose the shells and radii, and find the band edges.", "caveats": ["Its base functional and its rule for d shells were kept here partly because the alternatives overshot measured gaps further, and this crystal may have been among those compared."]}, "caution": "Some of these results are doubtful; see the notes after them.", "structure": {"cell": {"a": 8.335, "c": 14.435}, "sites": [["Ba", "4a", 0, 0, 0.25], ["Ba", "8h", 0.1533, 0.6533, 0], ["In", "4b", 0, 0.5, 0.25], ["S", "16l", 0.1597, 0.6597, 0.3574], ["Cl", "4c", 0, 0, 0]], "relaxed_in": "r²SCAN+rVV10", "starting_structure": "a measured one from the Crystallography Open Database"}, "values": {"band_gap_in_PBEsol-1/2_in_eV": 3.97, "excess_of_the_least_direct_gap_over_the_band_gap_in_PBEsol-1/2_in_eV": 0.11}, "notes_on_the_results": {"notes": ["Band gap in PBEsol-1/2, by VASP, on the structure that r²SCAN+rVV10 gave: 3.97 eV, indirect, from Γ to the zone-boundary point k = (0, 0, 1). The least direct gap is 4.09 eV, at the zone-boundary point k = (0, 0, 1). Here k is in the reciprocal axes of the conventional cell.", "In plain PBEsol, the valence top's projection on the atoms' orbitals is 89% S p. Half an electron was taken from S 3p.", "The radius was scanned on a coarser k-mesh, where plain PBEsol gives a gap of 2.73 eV. With S 3p's potential cut off at 1.57, 1.83 and 2.14 Å, the gap is 3.77, 3.97 and 3.83 eV, so 1.86 Å was taken, at the peak of a curve through those.", "With the correction, Cl 3p holds 20% of the top on that mesh, short of the quarter from which a shell is corrected. Correcting it too would give 4.08 eV there, in place of 3.97. That threshold is only a convention, and a like crystal may fall on its other side.", "With the correction, the projection is 74% S p and 19% Cl p at the valence top, and 45% In s, 21% S p and 16% Ba d at the conduction bottom. Only 53% of the bottom projects on the atoms' orbitals, so much of it lies outside their spheres, which those shares don't show.", "Band gap in r²SCAN+rVV10 itself, by our DFT code in the ground state: 3.26 eV, indirect, from Γ to the zone-boundary point k = (0, 0, 1)."]}, "run_times": {"this_calculation": ["VASP, PBEsol-1/2 ground state and band-edge search, with the coarser runs that choose the correction (18 atoms, 16 k-points): 13 min on 16 vCPUs (AMD EPYC)."]}}